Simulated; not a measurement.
{"formula": "TiTaAu", "space_group": "P4/nmm", "property": "electric field gradients and quadrupole couplings", "method": {"name": "r²SCAN", "program": "dft", "known_error": "These runs use's own PAW data, which differ from the ground state's."}, "notes": ["The gradients are for atoms at rest. Vzz is the tensor's principal value of largest size. A coupling is the size of eQVzz/h, for the isotope's tabulated quadrupole moment Q (Stone, IAEA, INDC(NDS)-0833, 2021).", "Spin–orbit coupling is left out, which can move the gradients at and beside Ta and Au. In our tests it moved some heavy elements' by next to nothing, and Bi's in Bi₂Se₃ by over half."], "caution": "Some of these results are doubtful; see the notes after them.", "values": {"sites": {"Ti": {"Vzz_1e21_V_per_m2": 0.03}, "Ta": {"Vzz_1e21_V_per_m2": 15.2, "asymmetry": 0.0, "isotope": "181Ta", "quadrupole_coupling_size_MHz": 1164, "highest_NQR_line_MHz": 249}, "Au": {"Vzz_1e21_V_per_m2": -18.1, "asymmetry": 0.0, "Vzz_axis": "along c (along its bonds to Ta and Ti)", "isotope": "197Au", "quadrupole_coupling_size_MHz": 240, "highest_NQR_line_MHz": 120}}}, "structure": {"origin_choice": 2, "cell": {"a": 3.347, "c": 9.229}, "sites": [["Ti", "2c", 0.25, 0.25, 0.2409], ["Ta", "2c", 0.25, 0.25, 0.5809], ["Au", "2c", 0.25, 0.25, 0.9094]], "relaxed_in": "r²SCAN", "starting_structure": "a guess, made by putting other elements into a known structure and scaling its cell"}, "ground_state": {"method": "r²SCAN", "program": "dft", "energy_above_hull_meV_per_atom": 17, "magnetic_order": "none"}, "notes_on_the_results": {"notes": ["By Löwdin's projections in the DFT code, Au's d orbitals hold 9.59 electrons, and dxy + dx²−y² − (dxz + dyz)/2 − dz² is +0.04, with z along the axis of Vzz. These counts move charge from anions to cations, so they compare only between sites with like neighbours, and to about 0.03 electron. A positive imbalance makes Vzz more positive, but uneven p orbitals, which aren't counted, often outweigh it.", "The gradient at Au is less sure than the known error says. Those of linear gold(I) were 11 to 38% too small, and those of square-planar gold(III) up to 1.9 mm/s off, most of all where the measured one is near zero.", "At Ti and Ta, a coarser mesh of k-points may change the gradient by up to a quarter, or by 0.04 × 10²¹ V/m² where it is small.", "At Ti the asymmetry comes out as 0.00, and 49Ti's coupling and highest NQR line as 0.186 and 0.04 MHz. Only Vzz is given as a value, and it shows only that the gradient is near zero, since in a metal so small a one may be mostly the k-mesh's noise."]}, "run_times": {"this_property": ["r²SCAN single point with electric field gradients (6 atoms, 3,888 k-points): 74 s on 4 vCPUs (Intel Xeon).", "r²SCAN single point with electric field gradients on a coarser k-mesh as a check (6 atoms, 1,800 k-points): 59 s on 4 vCPUs (Intel Xeon).", "r²SCAN single point (6 atoms, 864 k-points): 17 s on 4 vCPUs (AMD EPYC).", "Together these used 10 vCPU-minutes."]}}